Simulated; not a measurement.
{"formula": "NaYbMnS3", "space_group": "P2_1/m", "property": "relaxed structure and formation energy", "method": {"name": "r²SCAN", "program": "our DFT code", "known_error": "On magnetic metals in our tests, it missed measured formation enthalpies by 0.08 eV per atom and volumes by 2% on average. Its competing phases and elements may have used any of our builds. Put on one zero, their energies agreed within 0.13 meV per atom in nine of ten, but about one magnetic run in fifty ended in another state."}, "notes": ["The values with spin–orbit coupling rest on a further run, with no atom moved and the spins started along c. All the others leave it out. In our tests on six compounds, our DFT code and VASP differed by 0.01 eV per atom on average in the coupling's effect on the formation energy.", "The hull is built from a list of measured and predicted phases of these elements, in the same method. Most of those were relaxed by a learned potential and then loosely by DFT, which in a few left the potential's cell as it was.", "In our tests the cohesive energies of 22 transition metals missed by 0.4 eV per atom on average, and a compound carries its elements' errors in proportion.", "A label such as S1 counts that element's sites, in the structure's order.", "The formation energy is relative to bcc Na, fcc Yb, antiferromagnetic δ-Mn (lower in r²SCAN than its usual form) and orthorhombic S₈.", "Our list of phases has no other structure of this formula, so none was compared.", "r²SCAN binds trivalent Yb too weakly, by about 0.6 eV for each Yb atom beyond its usual error, and divalent YbCl₂ by 0.4, in our tests against measurement. It also puts Yb's filled 4f levels too high, which narrows the gap of a compound of divalent Yb or closes it.", "r²SCAN can give a metal moments that are too large, or that the real one lacks, and can choose the wrong order."], "caution": "Some of these results are doubtful; see the notes after them.", "values": {"formation_energy_eV_per_atom": -1.573, "energy_above_hull_meV_per_atom": 95, "cohesive_energy_eV_per_atom": 4.1, "band_gap_eV": 0.0, "states_at_fermi_level_per_eV_per_atom": 0.81, "unenhanced_sommerfeld_coefficient_mJ_per_K2_per_mol_of_atoms": 1.92, "density_g_per_cm3": 4.6, "volume_Å3_per_atom": 20.87, "magnetic_order": "antiferromagnetic", "kind_of_order_is_decided_in_this_method": true, "net_moment_μB_per_formula_unit": 0.0, "formation_energy_with_spin_orbit_eV_per_atom": -1.584, "band_gap_with_spin_orbit_eV": 0.0, "states_at_fermi_level_with_spin_orbit_per_eV_per_atom": 0.88, "dimensions_of_bonding": 3, "is_polar": false, "nearest_neighbours_Å": {"Mn–S": 2.4, "Yb–S": 2.73, "Na–S": 2.97}, "neighbours": {"Na": "7 S at 2.97 to 3.05 Å", "Yb": "6 S (2 at 2.73, 2 at 2.75 and 2 at 2.76 Å) [YbS₆ trigonal prism]", "Mn": "5 S at 2.40 to 2.53 Å [MnS₅ trigonal bipyramid]", "S1": "1 Mn at 2.53 Å, 3 Yb (1 at 2.73 and 2 at 2.76 Å) and 2 Na at 2.98 Å", "S2": "1 Mn at 2.44 Å, 3 Yb (1 at 2.73 and 2 at 2.75 Å) and 2 Na at 3.05 Å", "S3": "3 Mn (2 at 2.40 and 1 at 2.47 Å) and 3 Na (1 at 2.97 and 2 at 3.04 Å)"}, "shortest_distances_of_other_pairs_Å": {"Mn–Mn": 3.42, "Yb–Mn": 3.51, "Na–Mn": 3.76, "Na–Na": 3.89, "Yb–Yb": 3.89}, "lowest_mixture_of_other_formulas": [{"formula": "NaYb2S3", "space_group": "Immm", "share_of_atoms": 0.5, "formation_energy_eV_per_atom": -2.198, "structure_is_by_analogy": true}, {"formula": "NaMnS2", "space_group": "Pmn2_1", "share_of_atoms": 0.333, "formation_energy_eV_per_atom": -1.146, "structure_is_by_analogy": true}, {"formula": "MnS", "space_group": "F-43m", "share_of_atoms": 0.167, "formation_energy_eV_per_atom": -1.12, "structure_is_from": "the Materials Project"}], "energy_above_that_mixture_meV_per_atom": 95}, "structure": {"cell": {"a": 6.803, "b": 3.886, "c": 9.717, "beta": 102.85}, "sites": [["Na", "2e", 0.1453, 0.25, 0.1776], ["Yb", "2e", 0.737, 0.25, 0.4457], ["Mn", "2e", 0.3795, 0.25, 0.8621], ["S", "2e", 0.061, 0.25, 0.6698], ["S", "2e", 0.5401, 0.25, 0.6616], ["S", "2e", 0.7168, 0.25, 0.0227]], "relaxed_in": "r²SCAN", "before_relaxation": {"source": "a calculated one from the Open Quantum Materials Database", "space_group": "P2_1/m", "cell": {"a": 6.847, "b": 3.96, "c": 9.594, "beta": 104.41}, "sites": [["Na", "2e", 0.1548, 0.25, 0.1852], ["Yb", "2e", 0.739, 0.25, 0.4449], ["Mn", "2e", 0.3817, 0.25, 0.8535], ["S", "2e", 0.0682, 0.25, 0.6865], ["S", "2e", 0.5421, 0.25, 0.6677], ["S", "2e", 0.6977, 0.25, 0.026]]}}, "notes_on_the_results": {"notes": ["DFT reaches this structure both by itself and after a learned potential has taken the relaxation's first steps. No distortion of lower symmetry was looked for, except any that an order of spins or orbitals brings, so the crystal may be unstable against one.", "The states at the Fermi level are averaged over about 0.1 eV. Its bands overlap so little that this average may be what gives it most of them, so they and the Sommerfeld coefficient are only rough.", "Through its 7 S, Na shares faces with 2 Na, edges with 2 Na, 4 Yb and 5 Mn, and corners with 4 Yb and 3 Mn. Through its 6 S, Yb shares edges with 4 Na, 6 Yb and 2 Mn, and corners with 4 Na and 2 Mn. Through its 5 S, Mn shares edges with 5 Na, 2 Yb and 2 Mn, and corners with 3 Na, 2 Yb and 2 Mn (Mn–S–Mn 108°).", "The MnS in the mixture lies 45 meV per atom below its usual form, which is in space group Fm-3m (COD 9008675).", "In its magnetic order, a distortion strains the crystal by up to 0.5% and shifts atoms by up to 0.03 Å, which is averaged out in the structure that is given.", "Any gap is under 0.05 eV, as the valence and conduction bands touch or nearly do.", "With an open 4f shell on Yb, the crystal may really have a gap: in our tests r²SCAN left none in NaYbS₂, to which HSE06 gave 2.2 eV."]}, "run_times": {"relaxation_and_ground_state": ["The learned potential PET-OMat, first guess at the structure, which DFT may not use (12 atoms): 11 s on 4 vCPUs (AMD EPYC).", "Our DFT code, r²SCAN single point, 2 runs (12 atoms, 36 k-points, spin-polarised): 28 to 46 s each on 4 vCPUs (Intel Xeon).", "Our DFT code, r²SCAN single point, 33 runs (spin-polarised): from 7 s to 2.1 min (both of those: 24 atoms, 72 k-points, light settings) on 16 vCPUs, summing to 15 min.", "Our DFT code, r²SCAN relaxation, 6 runs (spin-polarised): from 13 s (12 atoms, 60 k-points, 7 steps) to 34 s (12 atoms, 150 k-points, 8 steps) on 16 vCPUs, summing to 2.5 min.", "Our DFT code, r²SCAN single point with band energies (24 atoms, 216 k-points, bands at 259 k-points, spin-polarised): 3.7 min on 16 vCPUs (Intel Xeon).", "Our DFT code, r²SCAN single point with density of states (24 atoms, 48 k-points, 384-point k-mesh for the density of states, spin-polarised): 2.1 min on 16 vCPUs (Intel Xeon).", "Our DFT code, r²SCAN+SOC single point with density of states (24 atoms, 48 k-points, 384-point k-mesh for the density of states): 62 min on 16 vCPUs (Intel Xeon).", "Together these used 23 vCPU-hours."]}}